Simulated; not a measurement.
{"property": "migration barrier, by several methods", "host": "MgO", "host_structure": "rock-salt", "defect": "interstitial Na", "charge": 1, "unpaired_electrons": 0, "definition": "The highest point of the lowest path that was found on which the guest can travel without end in at least one direction, counted from the defect's lowest form (a form is a relaxed local minimum), at a fixed charge and spin. As for diffusion in equilibrium, the path needn't pass through that form, though a guest that starts there has to get out of it first. The guest may take a host atom's site while that atom stays beside it (within 3.3 Å for the lowest form, unless the path has a lower one, and about 4.7 Å on the way, or 0.3 Å more in the larger cell). It leaves out the energy to form the defect, and any trapping at others. That path is r²SCAN's, for travel in all three dimensions. Only this charge was tried. It needn't be the stable one at a given Fermi level.", "in_every_method": "The structures are r²SCAN's, in fixed supercells on the host's r²SCAN lattice, and the other methods' values are at those. A method shares the doubts of those that it builds on. There is no zero-point, thermal or spin–orbit term, and the two functionals have no added dispersion term. The values are for supercells with no spin polarisation, and a state with opposite moments on two parts of the defect can be lower. A charged cell has a uniform background, and no correction, which would nearly cancel in a barrier.", "check_against_measurements": "The only measured barriers of interstitials in oxides were of H, Li and He in TiO₂, SnO₂ and In₂O₃. The methods agreed far better with each other than with those. The search can miss a lower form or path, which no later method would mend, and a measured barrier can include trapping or be along a harder direction.", "methods": [{"method": "r²SCAN", "program": "dft", "how": "Plane-wave PAW DFT, on the host's r²SCAN lattice, with the supercell fixed and all atoms free. Forms were relaxed from many starts and joined by climbing-image elastic bands, in r²SCAN at 420 eV, in 128 sites with one mean-value k-point. The search then went on from its low forms and hops in 250 sites with the Γ point. In all it took 72 relaxations and 34 bands in r²SCAN. r²SCAN's barrier is from single points on the deciding structures, at 520 eV with one mean-value k-point. Those runs were made earlier, and aren't among the times below.", "known_error": "It missed 5 measured barriers in oxides by 0.42 eV on average (at worst 1.16 too low).", "barrier_eV": 0.34}, {"method": "HSE06", "program": "dft", "how": "r²SCAN's value, plus the change from r²SCAN to HSE06 in self-consistent single points, in 128 sites at 520 eV with one mean-value k-point.", "known_error": "It missed 5 measured barriers in oxides by 0.44 eV on average (at worst 1.17 too low).", "barrier_eV": 0.31}, {"method": "RPA+ on r²SCAN's orbitals", "program": "dft", "how": "r²SCAN's value, plus the change from r²SCAN to exact exchange with random-phase correlation and a local short-range correction, evaluated once on r²SCAN's orbitals. That is for the whole cell of 128 sites at 500 eV, without the cores' correlation, at the one k-point (½, ½, 0).", "known_error": "It missed 5 measured barriers in oxides by 0.47 eV on average (at worst 1.16 too low). Another k-point moved its change by up to 0.24 eV in a test with a small gap, and by 0.03 or less in four others.", "barrier_eV": 0.33, "each_run_with_its_scf": ["86.1 minutes on 32 vCPUs, with 30 GiB", "109.4 minutes on 32 vCPUs, with 30 GiB"]}, {"method": "RPA+ on HSE06's orbitals", "program": "dft", "how": "HSE06's value, plus the change from HSE06 to exact exchange with random-phase correlation and a local short-range correction, evaluated once on HSE06's orbitals. That is for the whole cell of 128 sites at 500 eV, without the cores' correlation, at the one k-point (½, ½, 0).", "known_error": "It missed 5 measured barriers in oxides by 0.47 eV on average (at worst 1.16 too low). Other k-points moved its change by up to 0.05 eV in five hops in Si and Ge.", "barrier_eV": 0.33, "each_run_with_its_scf": ["174.4 minutes on 60 vCPUs, with 44 GiB", "133.1 minutes on 60 vCPUs, with 44 GiB"]}, {"method": "CCSD(T) embedded in RPA+", "program": "dft", "how": "The value in RPA+ on HSE06's orbitals, plus the change when coupled cluster with singles, doubles and perturbative triples replaces it for 72 electrons on and around 1 Na, 4 O and 4 Mg, in the same cell and at the same k-point. It keeps about 8 to 11 virtual natural orbitals for each occupied one, with an MP2 correction for more. The rest of the crystal stays in RPA+.", "known_error": "It missed 5 measured barriers in oxides by 0.46 eV on average (at worst 1.13 too low). A larger region or more virtual orbitals moved it by up to 0.03 eV in five simple closed-shell hops.", "barrier_eV": 0.32, "each_run_with_its_scf_and_rpa": ["130.5 minutes on 60 vCPUs, with 56 GiB", "124.3 minutes on 60 vCPUs, with 54 GiB"]}], "warnings_in_those_runs": {"correlation_precision": "With these settings, the correlated method runs partly below double precision."}, "structures": {"about": "r²SCAN's places in the smaller cell, in Å, of the atoms near the change, at the minimum and then at the saddle, where like atoms are paired by nearness. The saddle needn't lie beside the minimum, so the arrows needn't show a single hop, and an atom's periodic image may be nearer to the guest than the place that is shown. A star marks CCSD(T)'s region.", "unit_cell_ang": [[4.204, 0.0, 0.0], [0.0, 4.204, 0.0], [0.0, 0.0, 4.204]], "supercell_ang": [[0.0, 8.409, 8.409], [8.409, 0.0, 8.409], [8.409, 8.409, 0.0]], "atoms": ["Na* 0.00 0.00 0.00 → 0.00 -1.05 0.00", "O* -1.13 -1.13 1.13 → -1.34 -1.05 1.34", "O* 1.13 -1.12 -1.13 → 1.34 -1.05 -1.34", "O* -1.13 1.13 -1.13 → -1.04 0.89 -1.04", "O* 1.13 1.13 1.13 → 1.04 0.89 1.04", "Mg* -1.25 -1.24 -1.25 → -1.45 -1.05 -1.45", "Mg* 1.25 -1.24 1.25 → 1.45 -1.05 1.45", "Mg* 1.25 1.25 -1.25 → 1.13 1.02 -1.13", "Mg* -1.25 1.25 1.25 → -1.13 1.02 1.13", "O -1.06 -3.18 -1.07 → -1.04 -2.98 -1.04", "O 1.07 -3.18 1.06 → 1.04 -2.98 1.04", "Mg -1.07 -3.17 1.07 → -1.13 -3.12 1.13", "Mg 1.07 -3.17 -1.07 → 1.13 -3.11 -1.13"]}, "run_times": ["r²SCAN single point, in the DFT code, 2 runs (129 atoms): 12 to 15 s each on 16 vCPUs (AMD EPYC).", "HSE06 single point, in the DFT code, 2 runs (129 atoms): 70 to 89 s each on 16 vCPUs (AMD EPYC).", "RPA+ single point, in the DFT code, 2 runs (129 atoms): 5,171 to 6,564 s each on 32 vCPUs (Intel Xeon).", "RPA+ single point, in the DFT code, 2 runs (129 atoms): 7,988 to 10,468 s each on 60 vCPUs (Intel Xeon).", "CCSD(T) within RPA+ single point on HSE06's orbitals, in the DFT code, 2 runs (129 atoms): 7,458 to 7,833 s each on 60 vCPUs (Intel Xeon)."]}